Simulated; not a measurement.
{"formula": "NdVO4", "space_group": "I4_1/amd", "property": "the phonon spectrum, its stability, and the vibrational entropy and zero-point energy", "method": {"name": "harmonic phonons, starting from the crystal as relaxed in r²SCAN", "program": "dft", "settings": {"functional": "r2SCAN"}, "run_in": "r²SCAN", "as_run": ["Harmonic phonons with r²SCAN, by frozen waves at 4 distinct wavevectors, interpolated by phonopy from a superlattice that is at least 12 Å across. The LO–TO splitting is from Born charges and ε∞ found by perturbation theory with r²SCAN."], "by_quantity": ["standard entropy: r²SCAN, harmonic, at 298 K", "heat capacity: r²SCAN, harmonic, at constant volume, at 298 K", "highest phonon at Γ without LO–TO splitting: r²SCAN, harmonic"], "in_general": "Force constants come from frozen waves, after relaxing the crystal again if the functional is another, and the LO–TO splitting from Born charges. Anharmonicity is left out, so a structure that heat keeps stable can have imaginary modes. Soft modes depend strongly on the cell, and therefore on the functional. Nine in ten simple crystals' entropies lie within 6% of measured ones (76 tests; CRC Handbook; Robie and Hemingway, 1995). The DFT code gives the forces and Born charges. Our own scripts find the force constants and frequencies at the calculated wavevectors. phonopy interpolates between them, and the scripts sum over its modes.", "caveats": ["Our PAW files hold the 4f electrons of Nd in the core, as those of a trivalent ion, so its 4f moments and levels are left out unless a method treats that shell by name."]}, "notes": ["Harmonic phonons with r²SCAN, by frozen waves at 4 distinct wavevectors, interpolated by phonopy from a superlattice that is at least 12 Å across. The LO–TO splitting is from Born charges and ε∞ found by perturbation theory with r²SCAN.", "Dispersion: every mode's frequency in cm⁻¹ along three lines from Γ, in the reciprocal axes of the conventional cell, up to the wave that doubles the primitive cell. A point with * is interpolated. At ζ = 0 the modes have the field of a long wave along that line."], "values": {"has_no_imaginary_phonon_by_r²SCAN": true, "lowest_optical_phonon_at_Γ_(negative_if_imaginary)_by_r²SCAN_in_cm⁻¹": 85, "highest_phonon_at_Γ_without_the_LO_shift_by_r²SCAN_in_cm⁻¹": 898, "lowest_phonon_among_the_waves_that_double_the_cell_(negative_if_imaginary)_by_r²SCAN_in_cm⁻¹": 39, "most_imaginary_phonon_(negative_or_0_if_there_is_none)_by_r²SCAN_in_cm⁻¹": 0, "top_of_the_phonon_spectrum_by_r²SCAN_in_cm⁻¹": 956, "mean_phonon_frequency_by_r²SCAN_in_cm⁻¹": 379, "ratio_of_the_lowest_phonon_gap's_upper_edge_to_its_lower_(1_if_there_is_no_gap)_by_r²SCAN": 1.08, "zero-point_energy_by_r²SCAN_in_meV_per_atom": 70.5, "vibrational_entropy_at_298_K_by_r²SCAN_in_J/(K·mol_of_atoms)": 20.4, "harmonic_heat_capacity_at_298_K_by_r²SCAN_in_J/(K·mol_of_atoms)": 18.6}, "structure": {"origin_choice": 2, "cell": {"a": 7.362, "c": 6.437}, "sites": [["Nd", "4a", 0, 0.75, 0.125], ["V", "4b", 0, 0.25, 0.375], ["O", "16h", 0, 0.0708, 0.2062]], "relaxed_in": "r²SCAN", "starting_structure": "a measured one from the Crystallography Open Database"}, "notes_on_the_results": {"notes": ["Stability: no mode is imaginary at the wavevectors that were calculated, and the interpolation finds none between them, though it can miss a weak instability to a uniform strain.", "At Γ the optical modes are at 85, 117 (×2), 129, 157 (×2), 163, 169 (×2), 227, 244 (×2), 246, 267, 268 (×2), 307 (×2), 337, 381 (×2), 388, 450, 455, 478, 787 (×2), 812, 818, 826 (×2), 886 and 898 cm⁻¹. That is without the field of a longitudinal wave, with which the highest is 955 cm⁻¹. The whole spectrum's top is 956 cm⁻¹.", "On the zone's boundary, where a wave doubles the cell, the lowest mode at each point is 39 cm⁻¹ at q = (0, 0, 1), 65 cm⁻¹ at q = (1/2, 0, 1/2) and 82 cm⁻¹ at q = (1/2, 1/2, 0). The softest has 61% of its kinetic energy on Nd, 21% on O and 18% on V, and moves the atoms mostly perpendicular to c. Here q is in the reciprocal axes of the conventional cell.", "Branches, with each element's share of their kinetic energy: 12 from 0 to 209 cm⁻¹ (44% Nd, 41% O, 15% V); 12 from 225 to 381 cm⁻¹ (80% O, 15% V); 4 from 388 to 515 cm⁻¹ (87% O, 12% V); 8 from 780 to 956 cm⁻¹ (76% O, 24% V). The widest gap between them spans 265 cm⁻¹. The lowest gap runs from 209 to 225 cm⁻¹, and the frequency of its upper edge is 1.08 times that of its lower edge.", "The mean frequency is 379 cm⁻¹. By element it is 143 for Nd, 430 for V and 425 for O. At 298 K the root-mean-square displacement along one axis, averaged over all directions, is 0.072 Å for Nd, 0.071 Å for V and 0.101 Å for O.", "The zero-point energy is 70.5 meV per atom, and the vibrational free energy, with it, is 41 meV per atom at 298 K, −48 at 600 K and −220 at 1000 K. At 298 K the entropy is 20.4 and the heat capacity at constant volume 18.6 J/(K·mol of atoms), which is 75% of 3R. These leave out anharmonicity and thermal expansion.", "Along (ζ, 0, 0), ζ = 0: 0 (×3), 85, 117 (×2), 129, 157 (×2), 163, 169, 209, 227, 244 (×2), 246, 267, 268, 293, 307, 307, 337, 381 (×2), 388, 450, 455, 478, 787, 812, 818, 826 (×2), 886, 898, 923; ζ = 1/2*: 27, 73, 99, 118, 128, 132, 135, 145, 159, 166, 166, 192, 228, 233, 247, 256, 262, 269, 282, 307, 316, 339 (×2), 376, 407, 440, 459, 480, 785, 804, 821, 833, 856, 885, 891, 915; ζ = 1: 39 (×2), 101 (×2), 134 (×2), 155 (×2), 163 (×2), 170 (×2), 236 (×2), 256 (×2), 264 (×2), 289 (×2), 304 (×2), 366 (×2), 415 (×2), 480 (×2), 780 (×2), 839 (×2), 882 (×2), 890 (×2).", "Along (ζ, ζ, 0), ζ = 0: as above; ζ = 1/4*: 53, 61, 83, 102, 110, 124, 136, 154, 159, 160, 174, 201, 228, 232, 246, 249, 269, 273, 286, 316, 316, 325, 366, 368, 402, 450, 454, 474, 794, 809, 817, 825, 846, 888, 893, 919; ζ = 1/2: 82 (×2), 117 (×2), 138 (×2), 144 (×2), 156 (×2), 178 (×2), 228 (×2), 259 (×2), 259 (×2), 300 (×2), 338 (×2), 341 (×2), 430 (×2), 464 (×2), 804 (×2), 820 (×2), 878 (×2), 900 (×2).", "Along (0, 0, ζ), ζ = 0: 0 (×3), 85, 117 (×2), 129, 157 (×2), 163, 169 (×2), 244 (×2), 246, 267, 268 (×2), 307 (×2), 328, 337, 381 (×2), 388, 455, 458, 478, 787 (×2), 818, 826 (×2), 886, 898, 955; ζ = 1/2*: 61 (×2), 94 (×2), 105, 134 (×2), 159, 167, 183, 186 (×2), 228, 254 (×2), 257, 275, 287 (×2), 316, 321 (×2), 344 (×2), 397, 409, 457, 515, 795 (×2), 800, 819 (×2), 890, 891, 952; ζ = 1: 39 (×2), 101 (×2), 134 (×2), 155 (×2), 163 (×2), 170 (×2), 236 (×2), 256 (×2), 264 (×2), 289 (×2), 304 (×2), 366 (×2), 415 (×2), 480 (×2), 780 (×2), 839 (×2), 882 (×2), 890 (×2)."]}, "run_times": {"this_calculation": ["r²SCAN single point, 9 runs (12 atoms, 128 k-points): 9 to 44 s each on 4 vCPUs, summing to 5.6 min.", "r²SCAN single point, 19 runs (24 atoms, 64 k-points): 15 to 69 s each on 16 vCPUs, summing to 12 min.", "r²SCAN DFPT permittivity and Born charges with their ground state (12 atoms, 45 k-points): 95 s on 4 vCPUs (AMD EPYC).", "phonopy, phonon spectrum and thermal properties from given force constants (12 atoms): 4 s on 4 vCPUs (AMD EPYC).", "phonopy, phonon dispersion from given force constants (12 atoms): 2 s on 4 vCPUs (AMD EPYC).", "Together these used 3.7 vCPU-hours."]}}